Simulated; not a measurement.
{"formula": "BiAsO4", "space_group": "I4_1/a", "property": "Bader charges", "method": {"name": "r²SCAN, with Bader's analysis of the density", "program": "our DFT code", "known_error": "In our tests on over 100 crystals, our DFT code's and VASP's mean charges of an element differed by 0.01 e in the median, and by about 0.3 e at most, in perchlorates, where our DFT code's match a calculation with all the electrons."}, "notes": ["A Bader charge is not an oxidation state: in a salt it's usually smaller, and in an alloy it also counts how the atoms share the space.", "Our own script averages the atoms' charges, and gives any maximum of the density on a bond between two like atoms of a non-metal or metalloid to those atoms.", "The values leave out spin–orbit coupling.", "The remaining notes are on the crystal's structure and ground state.", "With spin–orbit coupling a gap in r²SCAN is usually too narrow, so it needn't be nearer the real one than the gap without."], "values": {"mean_charges_e": {"Bi": 2.15, "As": 2.84, "O": -1.25}, "mean_basin_volumes_Å3": {"Bi": 16.3, "As": 7.1, "O": 13.2}}, "structure": {"origin_choice": 2, "cell": {"a": 5.096, "c": 11.702}, "sites": [["Bi", "4a", 0, 0.25, 0.125], ["As", "4b", 0, 0.25, 0.625], ["O", "16f", 0.14, 0.0044, 0.7023]], "relaxed_in": "r²SCAN", "starting_structure": "a calculated one from the Materials Project"}, "ground_state": {"method": "r²SCAN", "program": "our DFT code", "energy_above_hull_meV_per_atom": 0, "magnetic_order": "none"}, "notes_on_the_results": {"notes": ["The remaining notes are on the crystal's structure and ground state.", "Without spin–orbit coupling, a wide gap in r²SCAN of an oxide of Bi is typically within about 10% of the measured edge of absorption."]}, "run_times": {"this_property": ["Our DFT code, r²SCAN single point with Bader charges (12 atoms, 256 k-points): 11 s on 4 vCPUs (AMD EPYC)."]}}